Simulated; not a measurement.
{"formula": "SrZnV(PO4)2", "space_group": "P-1", "property": "magnetic ordering temperature, exchange couplings and magnons", "method": {"name": "r²SCAN+U (U = 1 eV on V) fit to collinear orders' energies, with a classical Monte Carlo", "program": "The DFT code and UppASD 6.0.2", "known_error": "On oxides and fluorides with a U it was mostly too low, and came within a quarter of the measured ordering temperature for 7 of 9 in our first test but only 1 of 11 in a second, where it gave 0.1 to 2 times the measured one, and it was far too high for a ferromagnetic iodide."}, "notes": ["The couplings are from the energies of collinear orders, with the relaxed crystal held. 18 runs were made, in cells of up to 52 atoms. The k-meshes have 16 to 36 points.", "The Curie–Weiss temperature is much rougher than an ordering temperature, and can have the wrong sign where couplings compete.", "A coupling's neighbours are the number of such pairs that an atom of its first site has, on average.", "With the same couplings, quantum spins S would have mean-field and Curie–Weiss temperatures (S + 1)/S times as large as these classical ones.", "With a U the couplings and magnons may still be too strong. Classical spins order too low, which can hide that in the temperature.", "The remaining notes are on the crystal's structure and ground state.", "In our tests on oxides, the gap in r²SCAN with a U missed measured ones by 0.5 eV on average, and was about as often too wide as too narrow.", "r²SCAN+U can choose the wrong magnetic order, or give one to a crystal that really has none."], "caution": "Some of these results are doubtful; see the notes after them.", "structure": {"cell": {"a": 5.475, "b": 6.855, "c": 9.402, "alpha": 110.79, "beta": 102.19, "gamma": 97.59}, "sites": [["Sr", "2i", 0.2441, 0.2952, 0.0465], ["Zn", "2i", 0.0071, 0.1155, 0.3575], ["V", "2i", 0.3628, 0.6438, 0.4383], ["P", "2i", 0.1588, 0.4813, 0.7023], ["P", "2i", 0.3923, 0.9199, 0.2307], ["O", "2i", 0.0015, 0.2528, 0.5806], ["O", "2i", 0.0437, 0.3768, 0.2998], ["O", "2i", 0.2012, 0.9461, 0.0984], ["O", "2i", 0.2636, 0.4976, 0.8684], ["O", "2i", 0.3276, 0.6944, 0.2279], ["O", "2i", 0.3313, 0.0303, 0.7826], ["O", "2i", 0.363, 0.0821, 0.3899], ["O", "2i", 0.3764, 0.5534, 0.6376]], "relaxed_in": "r²SCAN+U (U = 1 eV on V)", "starting_structure": "a calculated one from the Materials Project"}, "values": {"neel_temperature_K": null, "mean_field_temperature_K": null, "curie_weiss_temperature_K": -242, "model_keeps_the_order": true, "magnon_bandwidth_meV": null, "mean_spins_with_what_they_induce_μB": {"V": 3.0}, "chief_couplings": [{"pair": "V–V", "distance_Å": 3.03, "neighbours": 1, "spins": "opposed", "J_meV": -61.8}, {"pair": "V–V", "distance_Å": 4.56, "neighbours": 1, "spins": "opposed", "J_meV": -0.49}, {"pair": "V–V", "distance_Å": 4.74, "neighbours": 1, "spins": "opposed", "J_meV": -0.08}, {"pair": "V–V", "distance_Å": 5.48, "neighbours": 2, "spins": "parallel", "J_meV": -0.05}, {"pair": "V–V", "distance_Å": 6.64, "neighbours": 1, "spins": "opposed", "J_meV": -0.01}, {"pair": "V–V", "distance_Å": 7.76, "neighbours": 1, "spins": "opposed", "J_meV": 0.0}]}, "ground_state": {"method": "r²SCAN+U", "program": "dft", "energy_above_hull_meV_per_atom": 25, "magnetic_order": "antiferromagnetic"}, "notes_on_the_results": {"notes": ["They are fitted to E = −Σ J e·e over pairs of unit vectors, so a positive J favours parallel spins. There are 7 couplings, out to 7.8 Å, which take in those of longer bonds. Of the couplings, 1 is too small to tell from none, and taken as none. The fit has no separate term for one bond within that reach, at 7.47 Å, so its coupling is either missing or taken in by others. The fit misses the energies by 0.00 meV per spin, where those energies span 62 meV per spin.", "All of one atom's couplings add up to: V +62.3 meV. In such a sum each counts as positive where it favours this order. In the model, parallel spins lie 62 meV per spin above this order, with the structure held.", "This order isn't quite stable in the model, but cooling it in UppASD finds nothing that is lower by a thousandth of its energy.", "In a classical Monte Carlo (UppASD) it is disordered even at a twenty-fifth of the 241 K of mean field, so no ordering temperature or magnons are given. Its couplings of over a twentieth of the strongest join the spins only into small groups."]}, "run_times": {"this_property": ["r²SCAN+U single point, 18 runs (spin-polarised): from 13 s (26 atoms, 36 k-points) to 30 s (52 atoms, 24 k-points) on 16 vCPUs (AMD EPYC), summing to 6.0 min.", "UppASD, classical Heisenberg Monte Carlo temperature scan with the model's ground state and spin waves (2 spins and 7 couplings per cell, supercells of some thousands of spins): 8 s on 16 vCPUs (AMD EPYC).", "Together these used 99 vCPU-minutes."]}}